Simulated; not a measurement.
{"formula": "Mg2Cd3TeS4", "space_group": "I-4m2", "property": "point defect", "of": {"defect": "N on S's site", "site": ["S", "4f", 0, 0.5, 0.6375]}, "method": {"name": "HSE06 supercell at one k-point, with the atoms held where r²SCAN+rVV10 left them after a search in PBEsol, and corrected for its size", "program": "VASP 6.6.1, with our DFT code for the band gap and the permittivities, and pydefect 0.10.1 for the correction", "known_error": "Only two deep acceptors' levels were checked, which were 0.06 and 0.13 eV deeper than measured; it binds localised holes less deeply than our study in r²SCAN, by up to 2 eV in the widest gaps."}, "notes": ["The remaining notes are on the crystal's structure and ground state.", "The gap in r²SCAN+rVV10 is typically 20 to 30% too narrow, by our tests."], "caution": "Some of these results are doubtful; see the notes after them.", "structure": {"cell": {"a": 4.211, "c": 28.906}, "sites": [["Mg", "4e", 0, 0, 0.4066], ["Cd", "2a", 0, 0, 0], ["Cd", "4e", 0, 0, 0.1875], ["Te", "2c", 0, 0.5, 0.25], ["S", "4f", 0, 0.5, 0.0495], ["S", "4f", 0, 0.5, 0.6375]], "relaxed_in": "r²SCAN+rVV10", "starting_structure": "a calculated one, made by putting other elements into a structure from the Materials Project or the Crystallography Open Database and relaxing it with the learned potential PET-OMat"}, "values": {"stable_charges": null, "transition_levels": null}, "ground_state": {"method": "r²SCAN+rVV10", "program": "our DFT code", "energy_above_hull_meV_per_atom": 51, "magnetic_order": "none"}, "notes_on_the_results": {"notes": ["Charges from +1 to −1 were calculated, in a supercell of 90 atoms whose images lie 12.6 Å apart. There, at one mean-value k-point, away from Γ, VASP relaxed ten defect structures with PBEsol, and then, with r²SCAN+rVV10, the best at each charge that the defect held. A relaxation stops, often at its first step in the second functional, once it is predicted to gain under 4 meV more in the first or 8 meV in the second, and that gain is counted. One that runs out of steps may have up to 50 meV left. The size correction (after Kumagai and Oba) uses a static permittivity of 8.2 to 8.3 by axis. Of two sites it is on the one that is lowest at a charge of −1, by 0.05 eV in PBEsol. Its other charges were started only there, and on another site its levels may differ.", "VASP then ran HSE06 on three of the defect's structures and on the perfect cell, with the atoms held. Those are the states that were stable in r²SCAN or might become so, and the hybrid hasn't tested any other charge. The valence-band top is the perfect cell's highest level, moved by r²SCAN's step from its k-point to the true top, and the gap of 1.8 eV is HSE06's by our DFT code. These values leave out spin–orbit coupling, which narrows the ground state's gap by 0.09 eV.", "Its levels in HSE06 aren't settled, since not every run finished soundly.", "Counting from the valence-band top, the study from r²SCAN+rVV10's energies, in the same gap, has (0/−1) at 0.40 eV. That study's energy at a charge of 0 isn't plain r²SCAN's, whose self-interaction tends to spread a carrier. The trapped hole's energy is taken from its orbital, as calculated in the same structure without that carrier.", "These further numbers aren't settled. By HSE06's own states, at 0 and −1, (0/−1) lies 0.15 eV above the valence-band top."]}, "run_times": {"this_property": ["Our DFT code, r²SCAN single point, 2 runs (10 atoms): 8 s (49 k-points) and 33 s (243 k-points) on 4 vCPUs (Intel Xeon).", "Our DFT code, r²SCAN single point with band energies, 2 runs (10 atoms, 49 k-points): 5 s (bands at 8 k-points) and 15 s (bands at 34 k-points) on 4 vCPUs (AMD EPYC).", "Our DFT code, HSE06 single point with band energies (10 atoms, 81 k-points, bands at 1 k-point): 97 s on 16 vCPUs (AMD EPYC).", "Our DFT code, r²SCAN single point with band energies (10 atoms, 81 k-points, bands at 4 k-points): 11 s on 4 vCPUs (AMD EPYC).", "Our DFT code, r²SCAN DFPT Γ-point phonons, permittivity and Born charges with their ground state (10 atoms, 81 k-points, 200-point k-mesh for the density and further k-points of its own for the field's response): 67 s on 16 vCPUs (AMD EPYC).", "pydefect, finite-size charge corrections, 15 runs: 2 to 4 s each on 4 vCPUs (AMD EPYC), summing to 39 s.", "Its runs, timed or not, include those on the perfect crystal, and the semilocal search for the defect's structures."]}}